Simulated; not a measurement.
{"property": "adsorption energy", "adsorbate": "HfF4", "adsorbate_name": "hafnium tetrafluoride", "adsorbate_formula": "F4Hf", "surface": "bare β-Mo₂N(001)", "series": ["Adsorption of compounds of Hf on bare β-Mo₂N(001), changing the ligands"], "definition": "The energy of the slab with one adsorbate, less those of the relaxed clean slab and the free adsorbate, so that a negative one means binding. It has no zero-point, thermal or spin–orbit term.", "method": "Plane-wave PAW DFT, with a dipole correction and Gaussian smearing of 0.2 eV, extrapolated to none. r²SCAN+rVV10 relaxed the slabs at a cutoff of 570 eV with a shifted 2×2 mesh, and their energies are single points with a Γ-centred 3×3 mesh. rev-vdW-DF2 and vdW-DF2 each relaxed the lowest structure and its references again, with no search of its own (so a looser form may be lower in it) and with the slab scaled to its own lattice, at 510 eV (570 for vdW-DF2). The free adsorbate is in a box, at Γ with 0.01 eV of smearing. The DFT code's cutoffs are the middle of a smooth edge, and its single points have its search for lower electronic states. The slab's runs have no spin, though r²SCAN+rVV10 would lower the clean one's free energy at this smearing by 0.04 eV by making it magnetic, which is probably an artefact.", "slab": "The slab was cut from the bulk crystal, with 4 atomic layers. The lowest 2 are held at the bulk's places. The best arrangements from annealing with the learned potential PET-MAD-S were at most 0.01 eV lower in DFT. Its cell has 64 Mo and 32 N, and one adsorbate on one side, which is 0.69 per nm².", "search": "The learned potential PET-MAD with D3 and another learned potential proposed poses from 208 starts and 48 further moves. DFT took a few steps in 8 trials, and went on to relax 2. The search was for the whole molecule, and didn't look for its reactions, whose products may lie much lower. Starts were put in contact, so a barrier may lie between the gas and a structure here.", "known_errors": "Against 5 measured energies of small molecules on RuO₂, IrO₂ and TiN, r²SCAN+rVV10 failed our check. It missed them by 0.47 eV on average (41% of their mean), mostly binding too strongly. The other methods' errors in the energies were 31% in rev-vdW-DF2, 17% in vdW-DF2 and 36% in RPBE. None of those adsorbates had F or Hf. Against the RPA on its own structures, on Cu, Ru, Mo and TiN, r²SCAN+rVV10 bound molecules more strongly by 0.42 eV on average (44%, in 38 cases), and atoms and radicals by 0.45 eV (12%, in 17). rev-vdW-DF2 did so by 21% and 13%. In 70 random cases, two searches that were at least as thorough as this one differed by over 0.05 eV in five (by up to 1.2 eV, or about 50%), and in a sixth only one of them found a minimum with the molecule whole. So a lower structure is missed in a few per cent or more. In 25 cases, 1.3 to 2 times the area moved the energy by 0.02 eV on average (1%), and 0.19 at most. On ten metallic faces two more held layers moved CO's and O's energies by 0.06 eV on average (2%), and by 0.13 at most.", "notes": ["The energies here count from a higher, metastable form."], "adsorption_energy_eV": {"r²SCAN+rVV10": -3.05, "rev-vdW-DF2": -2.41, "vdW-DF2": -1.95}, "agreement": "The 3 functionals agree on the sign. They span 1.10 eV, or 36% of r²SCAN+rVV10's value.", "log10_of_the_desorption_rate_per_s": {"about": "Only an estimate, which takes the binding energy for the barrier. Its prefactor of 1e16 per second is assumed, and could be off by two or three powers of ten. Each 0.1 eV of error in the energy is about another, and r²SCAN+rVV10 mostly binds too strongly, so the true rate is probably higher, and may lie outside the range. A reaction may come first.", "150 °C": {"r²SCAN+rVV10": -20, "range_over_the_functionals": [-20, -7]}, "300 °C": {"r²SCAN+rVV10": -11, "range_over_the_functionals": [-11, -1]}}, "in_r²SCAN+rVV10": {"geometry": {"about": "A bond here is a distance within 0.4 Å of the sum of two covalent radii, or 0.3 Å with H.", "binding": "4 of its F are each bonded to 1 Mo of the surface.", "bonds_to_the_surface": {"adsorbate F (which had bonds to 1 Hf) to surface Mo (which had 3 N among its neighbours)": {"ang": [2.19, 2.19], "bond_index_ICOBI": [0.25, 0.25]}, "adsorbate F (which had bonds to 1 Hf) to surface Mo (which had 2 N among its neighbours)": {"ang": [2.2, 2.2], "bond_index_ICOBI": [0.23, 0.23]}}, "height_of_its_lowest_Hf_over_the_outermost_Mo_and_N_ang": 1.84, "its_most_changed_bonds_free_and_adsorbed_ang": {"Hf–F": [[1.886, 2.031], [1.886, 2.03], [1.886, 2.026], [1.886, 2.026]]}, "largest_move_in_the_slab_but_for_H_ang": {"N": 0.11}, "shortest_distance_to_its_periodic_images_ang": 9.16}, "parts_of_the_energy_eV": {"straining_the_slab": 0.37, "straining_the_adsorbate": 3.0, "joining_the_two_in_those_shapes": -6.42}, "rVV10's_term_within_the_whole_eV": -0.53, "bader_charges_e": {"net_on_the_adsorbate's_atoms": -0.85, "at_its_closest_bonds_before_and_after": {"surface Mo (which had 3 N among its neighbours)": [0.94, 0.96], "adsorbate F (which had bonds to 1 Hf)": [-0.69, -0.75], "surface Mo (which had 2 N among its neighbours)": [0.62, 0.74]}}, "dipole_of_the_free_adsorbate_debye": 0.01, "work_function_clean_and_covered_eV": [3.79, 3.84], "d_band_centre_of_the_clean_site_from_the_fermi_level_eV": {"Mo": -0.35}, "vibrations": {"about": "Harmonic and unscaled. The slab is fixed but for atoms bonded to the adsorbate (unless 6.5 or more times as heavy as their partner), so some modes are partly the slab's. The zero-point change is with all of it fixed. The adsorbed list has only modes with over 12% of their kinetic energy on the adsorbate. Modes against the surface are rough, and those under 100 cm⁻¹ aren't listed.", "free_per_cm": [682, 663, 661, 661, 173, 173, 164, 163, 163], "adsorbed_per_cm": [502, 484, 479, 478, 323, 303, 290, 281, 249, 240, 231, 216, 202, 198, 197, 189, 179, 175, 174, 166, 153, 151, 122, 102], "change_of_zero_point_energy_on_adsorption_eV": 0.04}, "other_relaxed_structures": [{"binding": "Its Hf is bonded to 1 N of the surface; 3 of its F are each bonded to 1 Mo of the surface.", "closest_bonds": ["adsorbate Hf (which had bonds to 4 F) to surface N (which had bonds to 5 Mo), 2.23 Å", "adsorbate F (which had bonds to 1 Hf) to surface Mo (which had 2 N among its neighbours), 2.16 Å"], "energy_from_the_same_zero_eV": -2.83}], "structure": {"about": "In Å, from the slab's nearest atom, with z along the outward normal.", "cell_ang": [[12.014, 0.0, 0.0], [0.0, 12.014, 0.0], [0.0, 0.0, 27.0]], "adsorbate": ["Hf -1.48 1.47 1.93", "F -2.90 2.90 2.18", "F -2.90 0.05 2.13", "F -0.05 0.05 2.18", "F -0.05 2.90 2.13"], "nearest_atoms_of_the_slab": ["Mo 0.00 0.00 0.00", "Mo -2.96 2.95 0.00", "Mo 0.02 2.98 -0.07", "Mo -2.98 -0.03 -0.07", "N -4.56 1.48 0.17", "N -1.48 4.55 0.17", "N 1.60 1.47 0.17", "N -1.48 -1.60 0.17", "Mo -1.48 1.48 -1.79", "Mo -6.05 -0.06 -0.05", "Mo 0.05 6.05 -0.05", "Mo -3.01 -3.10 -0.05", "Mo 3.10 3.01 -0.05", "Mo 0.02 -3.04 -0.15", "Mo -6.00 2.97 -0.15", "Mo -2.98 5.99 -0.15", "Mo 3.04 -0.02 -0.15"]}}, "as_the_other_functionals_relaxed_it": {"rev-vdW-DF2": {"lattice_longer_by_percent": 0.3, "bond_from_its_F_to_Mo_ang": 2.19}, "vdW-DF2": {"lattice_longer_by_percent": 2.9, "bond_from_its_F_to_Mo_ang": 2.25}}, "orbital_levels_from_the_vacuum_eV": {"about": "An empty level within 1.2 eV of the vacuum is left out.", "r²SCAN+rVV10": {"free_adsorbate": {"highest_filled": -10.6, "lowest_empty": -1.22}}}, "runs_below": "They are those on the slab with its adsorbate, and any that ran out of memory. The references' had like inputs, and are left out with their warnings. The first steps were stopped after six on purpose, which the DFT code can call a failure.", "run_times": ["relaxations with a learned potential, and not DFT (101 atoms): 8 s on one shared H100.", "search for poses with the learned potential PET-MAD-S 1.6.0 and D3 (101 atoms): 949 s on 16 vCPUs (AMD EPYC).", "r²SCAN+rVV10 first steps from several poses in the DFT code, 2 runs (101 atoms): 1,054 to 1,135 s each on 8 vCPUs (AMD EPYC, Intel Xeon).", "r²SCAN+rVV10 forces at displaced structures, for vibrations, in the DFT code (101 atoms): 4,691 s on 8 vCPUs (AMD EPYC).", "r²SCAN+rVV10 single point, 2 runs (101 atoms): 604 to 1,806 s each on 16 vCPUs (AMD EPYC, Intel Xeon).", "rev-vdW-DF2 relaxation (101 atoms): 157 s on 8 vCPUs (AMD EPYC).", "rev-vdW-DF2 single point (101 atoms): 138 s on 16 vCPUs (Intel Xeon).", "vdW-DF2 relaxation (101 atoms): 420 s on 8 vCPUs (Intel Xeon).", "vdW-DF2 single point (101 atoms): 101 s on 16 vCPUs (AMD EPYC)."]}